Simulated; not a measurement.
{"formula": "ZnSe", "space_group": "F-43m", "property": "the elastic constants, and the bulk, shear and Young's moduli", "method": {"name": "small strains, starting from the crystal as relaxed in PBE+D3", "program": "our DFT code", "run_in": "PBE+D3", "as_run": ["Our DFT code strained the relaxed crystal, in PBE+D3."], "in_general": "The cell is strained slightly along each independent direction, its atoms are relaxed, and the elastic constants are read from the stresses, in the ground state's own method and magnetic order. The moduli are Hill's means for a dense polycrystal at 0 K. They say how a perfect crystal gives at first, and nothing of when it yields or breaks. Our DFT code, VASP or ABINIT gives the forces and stresses, and our own scripts fit the constants to them. Outside our DFT code they also relax the atoms, and they correct VASP's stress for its cutoff."}, "notes": ["Our DFT code strained the relaxed crystal, in PBE+D3."], "structure": {"cell": {"a": 5.656}, "sites": [["Zn", "4a", 0, 0, 0], ["Se", "4c", 0.25, 0.25, 0.25]], "relaxed_in": "PBE+D3", "starting_structure": "a measured one from the Crystallography Open Database"}, "values": {"bulk_modulus_in_GPa": 63, "shear_modulus_in_GPa": 28, "Young's_modulus_in_GPa": 72}, "notes_on_the_results": {"notes": ["Elastic constants in GPa (atoms relaxed under strains of about 1%): C₁₁ = 85.5, C₁₂ = 52.0, C₄₄ = 38.5.", "A polycrystal, by Hill's mean: bulk modulus 63.2 GPa, shear modulus 27.5 GPa, Young's modulus 72.1 GPa, Poisson's ratio 0.31."]}, "run_times": {"this_calculation": ["Our DFT code, PBE+D3 relaxation in a fixed cell for the elastic constants, 2 runs (2 atoms, 432 k-points, 3 steps): 6 to 12 s each on 4 vCPUs (Intel Xeon)."]}}